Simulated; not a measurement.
{"formula": "RbSc(SeO3)2", "space_group": "P6_3mc", "property": "a U for most anions' p and metals' d shells, and the gap", "method": {"name": "ACBN0, starting from the crystal as relaxed in r²SCAN", "program": "Octopus 16.4; Quantum ESPRESSO 7.5", "run_in": "PBEsol+U by ACBN0", "as_run": ["Octopus calculated a U, less its J, for each shell below, from its own orbitals and occupations by ACBN0, self-consistently in PBEsol, without spin or spin–orbit coupling and with no atom moved."], "by_quantity": ["band gap: PBEsol with ACBN0's U's"], "in_general": "ACBN0 gives most anions' p shells and most metals' filled or filling d shells a U, from their Hartree–Fock energy, self-consistently in PBEsol without spin–orbit coupling. Its orbitals aren't orthogonalised, which can change gaps by 1 eV. A magnet starts from its ground state's order, and its orbitals' states aren't searched. On 67 crystals, four magnetic, our tests missed measured gaps by 0.5 eV on average, and by up to 2.4. Octopus calculates the U's and the bands, and Quantum ESPRESSO checks the gap with the same U's. Our own scripts read the gaps from them."}, "notes": ["Octopus calculated a U, less its J, for each shell below, from its own orbitals and occupations by ACBN0, self-consistently in PBEsol, without spin or spin–orbit coupling and with no atom moved.", "The band edges were sought on the k-mesh, and at the ground state's own edges and nearest valleys."], "structure": {"cell": {"a": 5.622, "c": 12.263}, "sites": [["Rb", "2b", "1/3", "2/3", 0], ["Sc", "2b", "1/3", "2/3", 0.3092], ["Se", "2a", 0, 0, 0.3441], ["Se", "2b", "1/3", "2/3", 0.6527], ["O", "6c", 0.1559, 0.8441, 0.4084], ["O", "6c", 0.4904, 0.5096, 0.7119]], "relaxed_in": "r²SCAN", "starting_structure": "a measured one from the Crystallography Open Database"}, "values": {"band_gap_by_ACBN0_in_eV": 5.17, "mean_U_of_the_most_electronegative_anion's_p_shell_by_ACBN0_in_eV": 6.5}, "notes_on_the_results": {"notes": ["Hubbard U: Sc 3d 0.05, O1 2p 6.38, O2 2p 6.71, Se1 4p 0.52 and Se2 4p 0.48 eV. No other shell gets one. A state counts towards a U by its share on that shell, so the U is smaller, often by half, where the shell's band mixes with another.", "Band gap: those U's give 5.17 eV (Quantum ESPRESSO, which checks it, gives 5.20 eV). It is indirect, and the least direct one is 5.19 eV. In plain PBEsol, on the same structure, the gap is 4.24 eV."]}, "run_times": {"this_calculation": ["Octopus, PBEsol ACBN0 self-consistent DFT+U ground state with a second run without U (20 atoms, 32 k-points, 34×34×72 real-space grid): 60 min on 16 vCPUs (Intel Xeon)."]}}